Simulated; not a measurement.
{"formula": "TiNbPd", "space_group": "P-3m1", "property": "relaxed structure and formation energy", "method": {"name": "r²SCAN", "program": "dft", "known_error": "On alloys and other crystals with few anions or none in our tests, it missed measured formation enthalpies by 0.05 eV per atom and volumes by 1.5% on average. Its competing phases and elements may have used any of our builds. Put on one zero, their energies agreed within 0.13 meV per atom in nine of ten, but about one magnetic run in fifty ended in another state."}, "notes": ["A learned potential took the relaxation's first steps, and DFT finished it. No distortion of lower symmetry was looked for, except any that an order of spins or orbitals brings, so the crystal may be unstable against one.", "The hull is built from a list of measured and predicted phases of these elements, in the same method. Most of those were relaxed by a learned potential and then loosely by DFT, which in a few left the potential's cell as it was.", "In our tests the cohesive energies of 22 transition metals missed by 0.4 eV per atom on average, and a compound carries its elements' errors in proportion.", "The states at the Fermi level are averaged over about 0.1 eV.", "The formation energy is relative to ω-Ti (lower in r²SCAN than its usual form), bcc Nb and fcc Pd (ferromagnetic in r²SCAN, unlike the real metal; the moments lower that metal by about 10 meV per Pd atom).", "Our list of phases has no other structure of this formula, so none was compared."], "structure": {"cell": {"a": 4.42, "c": 5.697}, "sites": [["Ti", "2c", 0, 0, 0.2442], ["Nb", "2d", "1/3", "2/3", 0.4052], ["Pd", "2d", "1/3", "2/3", 0.9011]], "relaxed_in": "r²SCAN", "before_relaxation": {"source": "a calculated one from the Alexandria database", "space_group": "P-3m1", "cell": {"a": 4.463, "c": 5.699}, "sites": [["Ti", "2c", 0, 0, 0.2446], ["Nb", "2d", "1/3", "2/3", 0.4057], ["Pd", "2d", "1/3", "2/3", 0.9006]]}}, "values": {"formation_energy_eV_per_atom": -0.305, "energy_above_hull_meV_per_atom": 67, "cohesive_energy_eV_per_atom": 5.38, "band_gap_eV": 0.0, "states_at_fermi_level_per_eV_per_atom": 0.85, "unenhanced_sommerfeld_coefficient_mJ_per_K2_per_mol_of_atoms": 1.99, "density_g_per_cm3": 8.52, "volume_Å3_per_atom": 16.07, "magnetic_order": "none", "dimensions_of_bonding": 3, "is_polar": false, "nearest_neighbours_Å": {"Ti–Pd": 2.68, "Ti–Nb": 2.71}, "neighbours": {"Ti": "6 Pd (3 at 2.68 and 3 at 3.21 Å), 6 Nb (3 at 2.71 and 3 at 3.24 Å) and 2 Ti at 2.78 and 2.91 Å", "Nb": "6 Ti (3 at 2.71 and 3 at 3.24 Å), 3 Nb at 2.77 Å and 5 Pd (1 at 2.82, 1 at 2.87 and 3 at 3.09 Å)", "Pd": "6 Ti (3 at 2.68 and 3 at 3.21 Å), 3 Pd at 2.79 Å and 5 Nb (1 at 2.82, 1 at 2.87 and 3 at 3.09 Å)"}, "lowest_mixture_of_other_formulas": [{"formula": "Ti2Pd3", "space_group": "Cmcm", "share_of_atoms": 0.361, "formation_energy_eV_per_atom": -0.616, "structure_is_from": "the Materials Project"}, {"formula": "Nb15Pd", "space_group": "Pm-3m", "share_of_atoms": 0.356, "formation_energy_eV_per_atom": -0.062, "structure_is_from": "our own calculations"}, {"formula": "Ti2Pd", "space_group": "I4/mmm", "share_of_atoms": 0.283, "formation_energy_eV_per_atom": -0.453, "structure_is_from": "the Materials Project"}], "energy_above_that_mixture_meV_per_atom": 67}, "notes_on_the_results": {"notes": ["No lower state came from starting with parallel or opposed spins."]}, "run_times": {"relaxation_and_ground_state": ["The learned potential PET-MAD, first guess at the structure, which DFT may not use (6 atoms): 12 s on 4 vCPUs (AMD EPYC).", "r²SCAN single point, 16 runs: from 8 s (6 atoms, 100 k-points, spin-polarised) to 29 s (12 atoms, 192 k-points, spin-polarised, light settings) on 4 vCPUs (Intel Xeon), summing to 4.5 min.", "r²SCAN single point, 2 runs (12 atoms, 192 k-points, spin-polarised, light settings): 8 to 9 s each on 16 vCPUs (AMD EPYC).", "r²SCAN relaxation (6 atoms, 525 k-points, 5 steps): 19 s on 4 vCPUs (Intel Xeon).", "r²SCAN relaxation (6 atoms, 972 k-points, 4 steps): 10 s on 16 vCPUs (Intel Xeon).", "r²SCAN single point with band energies (6 atoms, 525 k-points, bands at 231 k-points): 22 s on 4 vCPUs (Intel Xeon).", "Together these used 29 vCPU-minutes."]}}